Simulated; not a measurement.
{"material": "amorphous SiO₂/largely crystalline HfO₂ with an oxide layer of 75% Y and 25% Tl", "family": "dipole layers between amorphous silica and largely crystalline hafnia", "design": {"dopant": "Tl", "codopant": "Y", "share": 75}, "added_cations_1e14_per_cm2": {"Tl": 1.81, "Y": 5.44}, "method": "Learned potentials made this structure. NEP89 quenched the two films, and PET-MAD relaxed them, and then, with every mass set to 25 u, melted the middle of the stack at 5000 K, held it at 3200 K for 4.5 ps, cooled it to 1400 K in 9 ps and then to 100 K, and relaxed it. r²SCAN at 500 eV (PAW, Γ point, dipole correction) then relaxed it for up to 12 steps, towards 0.12 eV/Å. Atoms tagged 0 stayed where the potentials put them, and those tagged 2 moved as one body. The undoped stacks' and crystalline oxides' values were calculated beforehand in the DFT code, with the same PAW files. A threshold shift is the vacuum step of a blank, which is the same stack with a layer of HfO₂, less this stack's.", "check_against_measurements": "This method missed its check: for six elements, differences between mean shifts were 0.32 V off, where 0.25 was allowed and predicting no change gives 0.44. That supports a large change's direction, and not its size. The other quantities are unchecked. No measured shift was compared for Tl. Measured with Y alone, in other stacks: −0.14 V for 0.1 nm of its oxide, and −0.22 V for 0.7 nm (Zheng et al., IEEE Transactions on Electron Devices, 2022).", "limits": "There is no silicon channel, gate metal or fixed charge, and the layer was put at the interface by hand. The potentials have no explicit long-range electrostatics. PET-MAD's energies favour large dipoles more than r²SCAN's do, so it probably exaggerates differences between layers. The slab's free faces can set its gap. The melt's height is fixed by an assumed volume for each oxide, which the added thickness mostly repeats.", "note": "This is one small glass. Its step scatters from glass to glass by 0.6 to 1.2 V, depending on the layer, so only the mean of many is a prediction. A state's shares are as the DFT code divides it among the atoms, and another division would give other shares.", "zero_of_the_shifts": "The blank only adds HfO₂ to HfO₂, which should shift nothing, yet its vacuum step lies 0.26 ± 0.05 V from that of the stack with no layer, for an unknown cause. So the zero of these shifts is unsure by about that much, and those from the blank were mostly more negative than the measured ones.", "threshold_shift_of_all_cells_V": {"mean": -0.614, "standard_error": 0.071, "cells": 126, "mean_from_the_stack_with_no_layer": -0.345}, "r2SCAN": {"vacuum_step_hafnia_less_silica_eV": -0.813, "slab_gap_eV": 3.478, "highest_filled_state_shares": {"O": 0.94, "Si": 0.0, "Hf": 0.03, "Y": 0.02, "Tl": 0.01}, "lowest_empty_state_shares": {"O": 0.4, "Si": 0.0, "Hf": 0.6, "Y": 0.01, "Tl": 0.0}, "threshold_shift_V": -0.609, "largest_force_left_eV_per_angstrom": 0.102, "dopants": {"Tl": {"effective_coordination_number": 2.92, "oxygen_bond_angstrom": 2.578, "share_of_its_oxygens_on_Si": 0.5, "share_of_its_oxygens_on_Hf": 0.5}, "Y": {"effective_coordination_number": 4.95, "oxygen_bond_angstrom": 2.223, "share_of_its_oxygens_on_Si": 0.32, "share_of_its_oxygens_on_Hf": 0.79}}, "Si_O_Si_bridges": 43, "oxygens_on_one_Si": 10, "O_O_bonds": 0}, "structure_from_the_learned_potentials": {"cell_angstrom": [10.5, 10.5, 29.0], "elements": "O O Si O O O O O O Si Si O Si Si Si O O O Si O O O Si O O O Si Si O O Si O O O Si O Si O O Si O O O O O Si O Si O Si Si O O Si Si Si O O O O O Si O O O O Si Si O O O O Hf Hf O Hf O O Hf O Hf O O Hf Hf O Hf O Hf O O O O O O Hf O O O O O Hf O Hf O O Hf Hf O O Hf O O O O O O O O O Hf O O O O Hf O O Hf Hf Hf O O Hf O Hf Hf O O O O O Hf O O Y O O Tl O O Y O Y O O Y Y O O Tl Y", "tags": "100001000111110101000100000111101001000111011101100111001001000100101010111212121111222121222211111122111121212122212122121122121111222222221122111111111111111111", "positions_angstrom": [[5.186, 4.374, 10.072], [2.27, 1.735, 8.323], [4.449, 5.534, 6.125], [8.019, 7.15, 5.132], [8.524, 3.012, 6.357], [10.277, 4.991, 10.413], [5.318, 6.712, 5.384], [0.569, 9.319, 8.573], [6.514, 10.289, 7.623], [2.918, 0.773, 9.497], [2.817, 7.084, 11.813], [5.788, 8.986, 9.664], [0.731, 1.328, 11.541], [9.086, 7.552, 16.314], [6.81, 8.898, 8.44], [7.89, 3.162, 13.746], [5.598, 1.404, 5.76], [8.343, 9.005, 9.074], [6.651, 0.181, 6.024], [6.735, 7.722, 7.33], [9.37, 0.597, 7.776], [4.302, 0.902, 13.16], [8.494, 4.187, 7.47], [1.124, 5.967, 8.248], [9.398, 8.479, 6.823], [2.342, 7.92, 7.101], [1.857, 1.486, 6.735], [9.535, 3.546, 10.15], [4.172, 1.279, 10.412], [3.912, 5.891, 11.952], [7.228, 3.389, 12.338], [7.057, 4.287, 8.17], [3.874, 3.3, 12.168], [2.818, 5.676, 6.031], [5.484, 4.293, 8.515], [1.503, 2.476, 12.358], [4.62, 2.615, 6.258], [8.17, 0.663, 5.588], [8.886, 5.684, 7.053], [5.366, 8.271, 11.043], [2.249, 7.634, 13.224], [5.937, 6.764, 10.735], [1.88, 10.378, 6.503], [3.715, 8.357, 11.24], [10.182, 2.118, 10.593], [1.221, 5.502, 9.847], [4.791, 5.529, 7.72], [2.333, 3.845, 12.048], [5.955, 8.794, 12.403], [1.972, 9.331, 7.736], [1.638, 6.504, 6.781], [8.168, 3.644, 10.995], [0.373, 0.16, 12.582], [5.324, 5.385, 11.325], [9.27, 1.555, 6.453], [6.573, 7.714, 5.71], [1.674, 6.826, 10.687], [0.367, 1.914, 6.176], [4.869, 4.063, 5.525], [6.219, 2.175, 11.882], [4.868, 2.918, 7.859], [9.285, 6.987, 6.171], [3.149, 9.836, 8.728], [6.321, 4.778, 12.421], [9.59, 3.572, 8.498], [6.321, 9.27, 5.238], [4.638, 1.891, 11.883], [9.541, 9.507, 8.079], [1.792, 0.5, 10.625], [3.066, 2.214, 5.938], [2.179, 4.298, 10.425], [0.346, 6.641, 5.78], [4.764, 0.659, 19.429], [8.404, 1.991, 19.523], [10.305, 8.854, 19.747], [3.155, 0.81, 22.33], [9.831, 1.403, 15.194], [8.405, 9.902, 21.852], [5.047, 7.745, 19.824], [6.653, 7.497, 23.865], [9.958, 10.119, 14.414], [1.972, 2.537, 17.954], [10.467, 1.028, 20.15], [4.909, 0.945, 15.3], [10.154, 6.058, 22.342], [3.151, 4.684, 23.815], [8.408, 3.393, 23.438], [6.418, 6.126, 20.216], [4.906, 8.645, 23.436], [9.682, 6.172, 20.197], [1.406, 7.174, 22.049], [4.903, 1.928, 22.045], [4.905, 7.176, 22.047], [3.152, 9.934, 23.798], [9.84, 3.485, 19.512], [8.648, 7.869, 19.843], [6.811, 0.468, 15.051], [7.604, 7.415, 15.657], [4.227, 9.451, 15.2], [2.816, 4.786, 16.284], [10.153, 7.496, 23.864], [3.155, 6.057, 22.342], [6.769, 8.661, 19.668], [1.339, 10.049, 19.718], [1.412, 9.993, 14.963], [10.19, 6.505, 15.75], [6.654, 6.06, 22.339], [3.461, 9.07, 17.117], [10.158, 2.243, 23.858], [7.124, 3.508, 19.376], [8.405, 8.648, 23.436], [5.542, 2.625, 16.208], [8.41, 4.652, 21.859], [1.409, 1.928, 22.04], [1.4, 9.899, 21.851], [4.605, 7.522, 17.866], [6.657, 9.94, 23.808], [3.552, 6.15, 20.059], [4.91, 9.9, 21.852], [10.159, 4.686, 23.816], [9.77, 5.147, 18.363], [3.155, 2.24, 23.865], [6.618, 0.944, 20.199], [3.05, 1.83, 15.638], [4.9, 4.65, 21.859], [4.904, 3.393, 23.44], [4.437, 2.623, 19.085], [6.655, 4.686, 23.81], [2.993, 6.024, 17.956], [5.465, 4.344, 19.74], [3.736, 3.136, 17.079], [1.776, 10.079, 17.766], [8.403, 7.177, 22.047], [10.157, 0.808, 22.332], [6.655, 2.246, 23.861], [1.405, 8.643, 23.436], [6.655, 0.811, 22.333], [3.157, 7.494, 23.868], [10.154, 9.938, 23.807], [8.406, 1.928, 22.045], [9.53, 9.092, 16.112], [2.882, 0.998, 20.28], [1.407, 3.392, 23.438], [1.405, 4.648, 21.856], [8.568, 1.376, 17.771], [1.106, 1.226, 16.465], [1.271, 5.152, 18.558], [1.796, 4.924, 13.089], [6.505, 5.308, 15.75], [4.686, 4.847, 17.971], [4.692, 0.289, 17.449], [2.688, 9.828, 13.326], [3.619, 9.242, 19.429], [1.612, 6.115, 14.912], [8.89, 7.118, 17.933], [2.336, 7.433, 16.664], [6.773, 8.941, 14.363], [1.377, 3.074, 19.93], [8.765, 4.232, 16.937], [8.651, 9.066, 13.391], [8.878, 7.493, 11.601], [7.977, 2.402, 15.89]]}, "structure_after_r2SCAN": {"cell_angstrom": [10.5, 10.5, 29.0], "elements": "O O Si O O O O O O Si Si O Si Si Si O O O Si O O O Si O O O Si Si O O Si O O O Si O Si O O Si O O O O O Si O Si O Si Si O O Si Si Si O O O O O Si O O O O Si Si O O O O Hf Hf O Hf O O Hf O Hf O O Hf Hf O Hf O Hf O O O O O O Hf O O O O O Hf O Hf O O Hf Hf O O Hf O O O O O O O O O Hf O O O O Hf O O Hf Hf Hf O O Hf O Hf Hf O O O O O Hf O O Y O O Tl O O Y O Y O O Y Y O O Tl Y", "tags": "100001000111110101000100000111101001000111011101100111001001000100101010111212121111222121222211111122111121212122212122121122121111222222221122111111111111111111", "positions_angstrom": [[5.147, 4.35, 10.06], [2.27, 1.735, 8.323], [4.449, 5.534, 6.125], [8.019, 7.15, 5.132], [8.524, 3.012, 6.357], [10.292, 4.993, 10.414], [5.318, 6.712, 5.384], [0.569, 9.319, 8.573], [6.514, 10.289, 7.623], [2.972, 0.791, 9.464], [2.795, 7.112, 11.757], [5.774, 9.043, 9.64], [0.743, 1.358, 11.477], [9.003, 7.553, 16.108], [6.81, 8.898, 8.44], [7.943, 3.311, 13.624], [5.598, 1.404, 5.76], [8.342, 9.004, 9.07], [6.651, 0.181, 6.024], [6.735, 7.722, 7.33], [9.37, 0.597, 7.776], [4.333, 0.898, 12.976], [8.494, 4.187, 7.47], [1.124, 5.967, 8.248], [9.398, 8.479, 6.823], [2.342, 7.92, 7.101], [1.857, 1.486, 6.735], [9.545, 3.564, 10.13], [4.258, 1.344, 10.285], [3.907, 5.938, 11.927], [7.234, 3.478, 12.242], [7.057, 4.287, 8.17], [3.854, 3.317, 12.122], [2.818, 5.676, 6.031], [5.484, 4.293, 8.515], [1.461, 2.512, 12.335], [4.62, 2.615, 6.258], [8.17, 0.663, 5.588], [8.886, 5.684, 7.053], [5.322, 8.263, 10.967], [2.196, 7.698, 13.136], [5.857, 6.768, 10.559], [1.88, 10.378, 6.503], [3.681, 8.383, 11.165], [10.194, 2.129, 10.528], [1.223, 5.498, 9.831], [4.791, 5.529, 7.72], [2.316, 3.861, 12.001], [5.93, 8.69, 12.345], [1.972, 9.331, 7.736], [1.638, 6.504, 6.781], [8.152, 3.687, 10.899], [0.34, 0.152, 12.431], [5.29, 5.424, 11.255], [9.27, 1.555, 6.453], [6.573, 7.714, 5.71], [1.665, 6.839, 10.633], [0.367, 1.914, 6.176], [4.869, 4.063, 5.525], [6.23, 2.261, 11.814], [4.868, 2.918, 7.859], [9.285, 6.987, 6.171], [3.149, 9.836, 8.728], [6.323, 4.864, 12.337], [9.59, 3.572, 8.498], [6.321, 9.27, 5.238], [4.661, 1.944, 11.77], [9.541, 9.507, 8.079], [1.897, 0.561, 10.646], [3.066, 2.214, 5.938], [2.193, 4.295, 10.372], [0.346, 6.641, 5.78], [4.743, 0.847, 19.164], [8.397, 2.208, 19.261], [10.22, 9.076, 19.393], [3.118, 1.059, 22.006], [9.822, 1.524, 14.997], [8.368, 10.151, 21.528], [5.015, 7.97, 19.516], [6.617, 7.746, 23.541], [9.919, 10.232, 14.258], [2.017, 2.76, 17.65], [10.418, 1.258, 19.852], [4.941, 1.058, 15.112], [10.118, 6.307, 22.018], [3.114, 4.932, 23.491], [8.372, 3.642, 23.114], [6.39, 6.372, 19.9], [4.87, 8.894, 23.112], [9.661, 6.409, 19.868], [1.37, 7.423, 21.725], [4.867, 2.177, 21.721], [4.869, 7.425, 21.723], [3.116, 10.183, 23.474], [9.832, 3.694, 19.142], [8.56, 8.086, 19.561], [6.83, 0.562, 14.877], [7.694, 7.293, 15.202], [4.201, 9.572, 14.984], [2.841, 4.977, 16.019], [10.117, 7.745, 23.54], [3.118, 6.306, 22.018], [6.69, 8.942, 19.372], [1.258, 10.274, 19.411], [1.386, 10.125, 14.789], [10.208, 6.462, 15.928], [6.617, 6.309, 22.015], [3.376, 9.248, 16.865], [10.122, 2.492, 23.534], [7.127, 3.745, 19.153], [8.368, 8.896, 23.112], [5.585, 2.792, 15.925], [8.373, 4.901, 21.535], [1.372, 2.176, 21.716], [1.364, 10.148, 21.527], [4.574, 7.728, 17.567], [6.62, 10.188, 23.484], [3.509, 6.375, 19.771], [4.874, 10.149, 21.528], [10.123, 4.935, 23.492], [9.721, 5.38, 18.013], [3.118, 2.489, 23.541], [6.586, 1.194, 19.908], [3.113, 2.03, 15.331], [4.864, 4.899, 21.535], [4.868, 3.642, 23.116], [4.485, 2.813, 18.777], [6.619, 4.935, 23.486], [2.969, 6.209, 17.721], [5.467, 4.551, 19.459], [3.782, 3.328, 16.815], [1.732, 10.337, 17.48], [8.367, 7.426, 21.723], [10.12, 1.057, 22.008], [6.618, 2.495, 23.537], [1.368, 8.892, 23.112], [6.618, 1.06, 22.009], [3.121, 7.743, 23.544], [10.118, 10.186, 23.483], [8.37, 2.176, 21.721], [9.449, 9.075, 15.842], [2.851, 1.229, 19.958], [1.371, 3.641, 23.114], [1.368, 4.897, 21.532], [8.487, 1.474, 17.557], [1.176, 1.479, 16.137], [1.26, 5.33, 18.287], [1.767, 4.98, 12.987], [6.21, 5.404, 15.283], [4.684, 5.054, 17.699], [4.653, 0.473, 17.183], [2.688, 9.888, 13.177], [3.552, 9.437, 19.13], [1.548, 6.209, 14.782], [8.599, 7.267, 17.692], [2.263, 7.608, 16.445], [6.79, 9.013, 14.239], [1.346, 3.328, 19.605], [8.609, 4.379, 16.72], [8.604, 9.241, 13.163], [8.82, 7.551, 11.548], [7.959, 2.534, 15.728]]}, "run_times": ["melt and quench of 2 cells with the learned potential PET-MAD, 64 runs (162 atoms): 1,993 to 5,493 s each on 4 vCPUs (AMD EPYC, Intel Xeon).", "r²SCAN relaxation, 126 runs (162 atoms): 98 to 1,571 s each on 16 vCPUs (AMD EPYC, Intel Xeon).", "HSE06 single point, 3 runs (162 atoms): 834 to 1,563 s each on 16 vCPUs (Intel Xeon)."]}